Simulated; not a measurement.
{"formula": "Tl2TiI4Cl2", "space_group": "C2/m", "property": "effective masses", "method": {"name": "r²SCAN+rVV10 without spin–orbit coupling or phonons, as the bare bands' conductivity masses, averaged over each edge's carriers at 300 K", "program": "The DFT code and BoltzTraP2 26.3.1", "known_error": "In our tests against HSE06 with spin–orbit coupling, r²SCAN's mean masses were 8% off for the electrons of 12 semiconductors and 13% off for the holes of nine, which were mostly too light."}, "notes": ["The layers lie in the ab plane.", "A carrier's mass is the harmonic mean over directions.", "The distance to the next band is the least at one k-point, among the states within 0.1 eV of the edge.", "Spin–orbit coupling on its heavy atoms can change the masses markedly.", "Coordinates of k are in the reciprocal axes of the conventional cell."], "caution": "The crystal's structure or ground state is in some doubt; see the notes after the results.", "structure": {"cell": {"a": 12.33, "b": 7.927, "c": 6.187, "beta": 98.03}, "sites": [["Tl", "4i", 0.3497, 0, 0.1865], ["Ti", "2a", 0, 0, 0], ["I", "8j", 0.1111, 0.2483, 0.2612], ["Cl", "4i", 0.1366, 0, 0.7871]], "relaxed_in": "r²SCAN+rVV10", "starting_structure": "a calculated one from the Alexandria database"}, "values": {"electron_mass_mₑ": 1.5, "electron_masses_by_direction_mₑ": {"along b": 0.92, "at 17° from [101]": 1.5, "at 20° from [10−1]": 4.3}, "electron_mass_within_layers_mₑ": 1.3, "electron_density_of_states_mass_mₑ": 1.5, "effective_density_of_conduction_states_at_300_K_per_cm3": 4.8e+19, "conduction_bottom_at": "Γ", "distance_to_the_next_conduction_band_eV": 0.28, "hole_mass_mₑ": 0.98, "hole_masses_by_direction_mₑ": {"along b": 0.52, "at 23° from [101]": 0.89, "at 14° from [10−1]": 23}, "hole_mass_within_layers_mₑ": 0.84, "hole_density_of_states_mass_mₑ": 2.2, "effective_density_of_valence_states_at_300_K_per_cm3": 8.4e+19, "valence_top_at": "near k = (0.3, 0, 0.36)", "distance_to_the_next_valence_band_eV": 0.21}, "ground_state": {"method": "r²SCAN+rVV10", "program": "dft", "energy_above_hull_meV_per_atom": 16, "magnetic_order": "none"}, "notes_on_the_results": {"notes": ["The remaining notes are on the crystal's structure and ground state.", "At its size, the gap in r²SCAN+rVV10 is typically 20 to 40% too narrow, by our tests, and can be under half the real one."]}, "run_times": {"this_property": ["r²SCAN+rVV10 single point with band energies, 5 runs (9 atoms, 30 k-points): from 7 s (bands at 57 k-points) to 29 s (bands at 320 k-points) on 16 vCPUs (Intel Xeon), summing to 89 s.", "r²SCAN+rVV10 single point with band energies (9 atoms, 30 k-points, bands at 1 k-point): 12 s on 4 vCPUs (Intel Xeon).", "BoltzTraP2, band interpolation and Boltzmann transport (9 atoms, 6 bands, 558 irreducible k-points): 8 s on 4 vCPUs (Intel Xeon).", "Together these used 25 vCPU-minutes."]}}